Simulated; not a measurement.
{"formula": "ZrNi4Rh", "space_group": "F-43m", "property": "optical response and colour of a metal", "method": {"name": "r²SCAN", "program": "dft", "known_error": "In our tests on 21 metals, its reflectance near 633 nm missed the measured one by 4 percentage points in the median, but by 19 to 28 in copper, TiN and AuAl₂, and in an earlier test by 38 in VN."}, "notes": ["The spectrum is that of independent particles, without local fields or spin–orbit coupling. The free electrons' damping isn't calculated, but taken as 0.1 eV. The transitions between bands are smeared by 0.1 eV, and their lifetimes, which would smooth peaks and dips, are left out.", "A reflectance is a flat surface's at normal incidence, and the colour is that of its mirror reflection in daylight. They and ε are means over polarisations. The film is free-standing and has that mean ε, and the sunlight is AM1.5G. The sphere is far smaller than the wavelength, and a value for a range is a mean over photon energy. The dip is the lowest clear local minimum from 390 to 750 nm, and its place is only rough.", "These are the figures of the magnetic order that is given, and can change much with that order. The plasma energy and colour can be far off if the moments are false.", "The lowest plasmon is taken as the first energy at which ε₁ rises through zero with an ε₂ under 2, or under 5 if that zero is sharp. The strongest peak of energy loss can lie far higher. Over 8 eV ε₁ often grazes zero, so the plasmon can be many eV wide, and another zero could have counted. Its energy hasn't been tested against measurement."], "caution": "The crystal's structure or ground state is in some doubt; see the notes after the results.", "values": {"unscreened_plasma_energy_of_free_electrons_eV": 3.08, "lowest_plasmon_eV": 9.37, "interband_onset_eV": null, "reflectance_percent": {"450 nm": 55, "550 nm": 62, "633 nm": 59, "650 nm": 60}, "permittivity_at_633_nm": {"ε1": -3.3, "ε2": 24}, "dip_in_reflectance": {"wavelength_nm": 420, "reflectance_percent": 49}, "interband_ε2": {"0.5 eV": 91, "0.75 eV": 91, "1 eV": 65, "1.25 eV": 45, "1.5 eV": 34, "2 eV": 24, "3 eV": 16, "5 eV": 9.3}, "plasmonic_quality_−ε1/ε2_at_633_nm": 0.14, "colour_CIELAB": {"L*": 82, "a*": -4, "b*": 5, "C*": 7}, "sunlight_absorbed_by_an_opaque_piece_percent": 36, "daylight_through_a_10_nm_film_percent": 18, "absorption_of_a_small_sphere_in_water_um2_per_um3": {"400 to 700 nm": 13, "700 to 1350 nm": 3.7}, "mean_interband_ε2_from_800_to_2500_nm": 66}, "structure": {"cell": {"a": 6.712}, "sites": [["Zr", "4a", 0, 0, 0], ["Ni", "16e", 0.6235, 0.6235, 0.6235], ["Rh", "4c", 0.25, 0.25, 0.25]], "relaxed_in": "r²SCAN", "starting_structure": "a calculated one from the Alexandria database"}, "ground_state": {"method": "r²SCAN", "program": "dft", "energy_above_hull_meV_per_atom": 0, "magnetic_order": "ferromagnetic"}, "notes_on_the_results": {"notes": ["The mean ε₁ first rises through zero at 0.32 eV, but with an ε₂ of 122 that is too damped to count as a plasmon. The lowest zero that is sharp, or has little loss, is the plasmon at 9.37 eV.", "The mean ε₂ of the transitions between bands is already over 1 at 0.3 eV, the lowest energy that is looked at, so no onset is given. A clear window, in which it stays under 1 just above the plasmon, is looked for only where the plasmon lies under 5 eV.", "Between 0.5 and 5 eV, a small sphere of it in water absorbs with its most prominent peak at 2.84 eV, where its cross-section for each volume is 21 μm² per μm³ and ε is −1.7 + 14i. By 5 eV that cross-section has risen further, to 56. The sphere's plasmon needs ε₁ near −3.5 and a small ε₂.", "The remaining notes are on the crystal's structure and ground state.", "DFT often gives a metal weak moments that the real one lacks, so this one's may not be real.", "The ground state leaves out spin–orbit coupling, which is strong on Rh, and can change or remove the moments, and with them the order and any gap."]}, "run_times": {"this_property": ["r²SCAN single point with independent-particle optics (6 atoms, 12×12×12 k-mesh, 107 bands, k·p interpolation between the k-points, spin-polarised): 2.1 min on 4 vCPUs (AMD EPYC)."]}}